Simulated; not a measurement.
{"formula": "LiBeP", "space_group": "P4/nmm", "property": "point defect", "of": {"defect": "interstitial Li"}, "method": {"name": "r²SCAN supercell at one k-point, searched from several starting structures in PBEsol, corrected for its size, and set against HSE06's band edges", "program": "VASP 6.6.1, with our DFT code for the band edges and the permittivity, and pydefect 0.10.1 for the correction"}, "notes": ["Charges from +1 to −1 were calculated, in a supercell of 60 atoms whose images lie 10.1 Å apart. There, at one mean-value k-point, away from Γ, VASP relaxed six defect structures with PBEsol, and then, with r²SCAN, the best at each charge that the defect held. A relaxation stops, often at its first step in the second functional, once it is predicted to gain under 4 meV more in the first or 8 meV in the second, and that gain is counted. One that runs out of steps may have up to 50 meV left. The size correction (after Kumagai and Oba) uses a static permittivity of 10.9 to 16.4 by axis.", "Aligned by the mean electrostatic potential, HSE06's valence-band top lies 0.30 eV below r²SCAN's, and its conduction-band bottom 0.07 eV below r²SCAN's, whose gap is 1.53 eV with the supercell's settings. Unless it is said below, a deep level stays put while those edges move, so its depth changes by that edge's shift.", "Only its likeliest places were calculated, so a lower one may have been missed. Only the nearest neighbours are listed, so longer bonds may be left out.", "The remaining notes are on the crystal's structure and ground state.", "The gap in r²SCAN is typically 20 to 30% too narrow, by our tests."], "structure": {"origin_choice": 2, "cell": {"a": 3.608, "c": 6.003}, "sites": [["Li", "2c", 0.25, 0.25, 0.3535], ["Be", "2a", 0.75, 0.25, 0], ["P", "2c", 0.25, 0.25, 0.783]], "relaxed_in": "r²SCAN", "starting_structure": "a measured one from the Crystallography Open Database"}, "values": {"host_band_gap_eV": 1.77, "stable_charges": [1, 0], "transition_levels": [{"charges": "+1/0", "above_valence_band_eV": 1.75, "below_conduction_band_eV": 0.02, "kind": "shallow donor"}], "formation_energy_with_fermi_level_at_valence_band_top_eV": {"+1": 0.24, "0": 1.99}, "formation_energy_with_fermi_level_in_mid_gap_eV": 1.13, "growth_for_these_energies": {"favours_the_defect": "most", "chemical_potentials_from_elements_at_0_K_eV": {"Li": -0.6}, "in_equilibrium_with": ["elemental Be", "solid Li₃P from the Materials Project"]}, "opposite_growth": {"chemical_potentials_from_elements_at_0_K_eV": {"Li": -1.28}, "in_equilibrium_with": ["solid Be₃P₂ (structure by analogy)", "solid BeP₂ from the Materials Project"], "adds_to_formation_energy_eV": 0.68}}, "ground_state": {"method": "r²SCAN", "program": "our DFT code", "energy_above_hull_meV_per_atom": 0, "magnetic_order": "none"}, "notes_on_the_results": {"notes": ["The level (+1/0) is shallow: no deeper state of its electron was found by a search that began in PBEsol, and a hydrogen-like model with a calculated band mass of 0.33 free-electron masses binds it by roughly 0.022 eV.", "At a charge of +1, it has 4 Li at 2.37 Å and 4 P at 2.45 Å.", "From its element at 0 K, whatever else that would form, it costs 0.60 eV less."], "on_the_method": {"known_error": "This sort of defect wasn't checked systematically, but donors' levels deeper than 0.1 eV were 0.4 eV from measured ones on average, and anion vacancies' 0.6 eV; formation energies were 0.5 eV off for Schottky and Frenkel pairs, nearly all in halides, and a like calculation of neutral oxygen vacancies was 0.8 eV off."}}, "run_times": {"this_property": ["Our DFT code, r²SCAN single point (6 atoms, 128 k-points): 7 s on 4 vCPUs (Intel Xeon Platinum 8259CL).", "Our DFT code, HSE06 single point with band energies (6 atoms, 128 k-points, bands at 3 k-points): 17 s on 16 vCPUs (AMD EPYC).", "Our DFT code, r²SCAN single point with band energies (6 atoms, 216 k-points, bands at 4 k-points): 5 s on 4 vCPUs (AMD EPYC).", "Our DFT code, r²SCAN DFPT Γ-point phonons, permittivity and Born charges with their ground state (6 atoms, 192 k-points, 600-point k-mesh for the density and further k-points of its own for the field's response): 35 s on 4 vCPUs (AMD EPYC).", "pydefect, finite-size charge corrections, 6 runs: 2 to 3 s each on 4 vCPUs (AMD EPYC), summing to 13 s.", "Its runs, timed or not, include those on the perfect crystal, and any on an element, but not those behind its hull of competing phases."]}}